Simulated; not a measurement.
{"formula": "GeSi7O16", "space_group": "P3_121", "property": "Raman spectrum", "method": {"name": "harmonic modes at Γ, from force constants, Born charges and Raman tensors by perturbation theory in r²SCAN, with Placzek's formula for a powder's areas at 532 nm and 300 K, off resonance", "program": "The DFT code, with our own scripts for the modes, their symmetries and their areas", "known_error": "In our tests on 40 insulators, half of 110 measured Raman lines were met within 1.4%, and nine in ten within 7%; the line of largest area was the one that is measured strongest in 8 of 10 crystals (whose spectra we took from memory), and no efficiency was set against a measured one."}, "notes": ["Strongest means of largest area. Widths aren't calculated, and a narrow line may stand taller.", "Only a few kinds of bond are examined in naming a mode's motion, so it may also stretch others.", "The remaining notes are on the crystal's structure and ground state.", "The gap in r²SCAN is typically 20 to 30% too narrow, by our tests."], "values": {"lines_allowed_by_symmetry": 105, "strongest_line_cm-1": 458, "strongest_line_percent_of_area": 48, "strongest_line_efficiency_1e-9_per_cm_per_sr": 49, "total_efficiency_1e-9_per_cm_per_sr": 100, "lines": [{"frequency_cm-1": 61, "symmetry": "E", "area_percent_of_strongest": "<1", "kinetic_energy_and_motion": "O 57%, Ge 23%, Si 19%"}, {"frequency_cm-1": 70, "symmetry": "E", "area_percent_of_strongest": "<1", "kinetic_energy_and_motion": "O 72%, Si 26%"}, {"frequency_cm-1": 73, "symmetry": "E", "area_percent_of_strongest": "<1", "kinetic_energy_and_motion": "O 70%, Si 25%"}, {"frequency_cm-1": 73, "symmetry": "A1", "area_percent_of_strongest": "<1", "kinetic_energy_and_motion": "O 71%"}, {"frequency_cm-1": 116, "symmetry": "E", "area_percent_of_strongest": "<1", "kinetic_energy_and_motion": "O 60%, Si 25%, Ge 16%"}, {"frequency_cm-1": 122, "symmetry": "E", "area_percent_of_strongest": "<1", "kinetic_energy_and_motion": "O 74%, Si 21%"}, {"frequency_cm-1": 126, "symmetry": "E", "area_percent_of_strongest": 5, "kinetic_energy_and_motion": "O 78%, Si 17%"}, {"frequency_cm-1": 131, "symmetry": "E", "area_percent_of_strongest": 11, "kinetic_energy_and_motion": "O 87%"}, {"frequency_cm-1": 134, "symmetry": "E", "area_percent_of_strongest": "<1", "kinetic_energy_and_motion": "O 65%, Si 21%"}, {"frequency_cm-1": 137, "symmetry": "A1", "area_percent_of_strongest": "<1", "kinetic_energy_and_motion": "O 62%, Si 34%"}, {"frequency_cm-1": 148, "symmetry": "E", "area_percent_of_strongest": "<1", "kinetic_energy_and_motion": "O 82%, Si 16%"}, {"frequency_cm-1": 153, "symmetry": "A1", "area_percent_of_strongest": "<1", "kinetic_energy_and_motion": "O 58%, Ge 33%"}, {"frequency_cm-1": 168, "symmetry": "E", "area_percent_of_strongest": "<1", "kinetic_energy_and_motion": "O 60%, Si 24%, Ge 17%"}, {"frequency_cm-1": 172, "symmetry": "E", "area_percent_of_strongest": "<1", "kinetic_energy_and_motion": "O 69%, Si 27%"}, {"frequency_cm-1": 174, "symmetry": "A1", "area_percent_of_strongest": "<1", "kinetic_energy_and_motion": "O 61%, Si 39%"}, {"frequency_cm-1": 180, "symmetry": "E", "area_percent_of_strongest": "<1", "kinetic_energy_and_motion": "O 67%, Si 29%"}, {"frequency_cm-1": 186, "symmetry": "E", "area_percent_of_strongest": "<1", "kinetic_energy_and_motion": "O 77%, Si 18%"}, {"frequency_cm-1": 203, "symmetry": "A1", "area_percent_of_strongest": "<1", "kinetic_energy_and_motion": "O 77%, Si 22%"}, {"frequency_cm-1": 211, "symmetry": "A1", "area_percent_of_strongest": 35, "kinetic_energy_and_motion": "O 71%, Si 22%"}, {"frequency_cm-1": 216, "symmetry": "E", "area_percent_of_strongest": "<1", "kinetic_energy_and_motion": "O 56%, Ge 29%, Si 16%"}, {"frequency_cm-1": 220, "symmetry": "A1", "area_percent_of_strongest": 4, "kinetic_energy_and_motion": "O 76%, Si 19%"}, {"frequency_cm-1": 228, "symmetry": "E", "area_percent_of_strongest": "<1", "kinetic_energy_and_motion": "O 77%, Si 19%"}, {"frequency_cm-1": 244, "symmetry": "E", "area_percent_of_strongest": "<1", "kinetic_energy_and_motion": "O 64%, Si 32%"}, {"frequency_cm-1": 247, "symmetry": "A1", "area_percent_of_strongest": 12, "kinetic_energy_and_motion": "O 80%, Si 18%"}, {"frequency_cm-1": 249, "symmetry": "E", "area_percent_of_strongest": 2, "kinetic_energy_and_motion": "O 83%"}, {"frequency_cm-1": 264, "symmetry": "A1", "area_percent_of_strongest": 2, "kinetic_energy_and_motion": "O 83%, Si 15%"}, {"frequency_cm-1": 265, "symmetry": "E", "area_percent_of_strongest": "<1", "kinetic_energy_and_motion": "O 69%, Si 19%"}, {"frequency_cm-1": 267, "symmetry": "E", "area_percent_of_strongest": "<1", "kinetic_energy_and_motion": "O 78%, Si 18%"}, {"frequency_cm-1": 288, "symmetry": "E", "area_percent_of_strongest": "<1", "kinetic_energy_and_motion": "O 81%, Si 19%"}, {"frequency_cm-1": 294, "symmetry": "E", "area_percent_of_strongest": "<1", "kinetic_energy_and_motion": "O 64%, Ge 20%, Si 16%"}, {"frequency_cm-1": 300, "symmetry": "E", "area_percent_of_strongest": "<1", "kinetic_energy_and_motion": "O 77%, Si 22%"}, {"frequency_cm-1": 305, "symmetry": "A1", "area_percent_of_strongest": "<1", "kinetic_energy_and_motion": "O 89%"}, {"frequency_cm-1": 308, "symmetry": "E", "area_percent_of_strongest": "<1", "kinetic_energy_and_motion": "O 76%, Si 21%"}, {"frequency_cm-1": 320, "symmetry": "A1", "area_percent_of_strongest": "<1", "kinetic_energy_and_motion": "O 85%"}, {"frequency_cm-1": 321, "symmetry": "E", "area_percent_of_strongest": "<1", "kinetic_energy_and_motion": "O 88%"}, {"frequency_cm-1": 337, "symmetry": "E", "area_percent_of_strongest": "<1", "kinetic_energy_and_motion": "O 83%"}, {"frequency_cm-1": 338, "symmetry": "A1", "area_percent_of_strongest": 2, "kinetic_energy_and_motion": "O 58%, Si 38%"}, {"frequency_cm-1": 342, "symmetry": "A1", "area_percent_of_strongest": "<1", "kinetic_energy_and_motion": "O 93%"}, {"frequency_cm-1": 345, "symmetry": "E", "area_percent_of_strongest": "<1", "kinetic_energy_and_motion": "O 73%, Si 25%"}, {"frequency_cm-1": 354, "symmetry": "A1", "area_percent_of_strongest": "<1", "kinetic_energy_and_motion": "O 79%, Si 21%"}, {"frequency_cm-1": 358, "symmetry": "E", "area_percent_of_strongest": "<1", "kinetic_energy_and_motion": "O 60%, Si 37%"}, {"frequency_cm-1": 363, "symmetry": "E", "area_percent_of_strongest": "<1", "kinetic_energy_and_motion": "O 73%, Si 25%"}, {"frequency_cm-1": 391, "symmetry": "E", "area_percent_of_strongest": 2, "kinetic_energy_and_motion": "O 82%, Si 16%"}, {"frequency_cm-1": 397, "symmetry": "A1", "area_percent_of_strongest": "<1", "kinetic_energy_and_motion": "O 89%"}, {"frequency_cm-1": 401, "symmetry": "E", "area_percent_of_strongest": "<1", "kinetic_energy_and_motion": "O 81%, Si 18%"}, {"frequency_cm-1": 414, "symmetry": "E", "area_percent_of_strongest": "<1", "kinetic_energy_and_motion": "O 81%, Si 18%"}, {"frequency_cm-1": 415, "symmetry": "A1", "area_percent_of_strongest": "<1", "kinetic_energy_and_motion": "O 92%"}, {"frequency_cm-1": 415, "symmetry": "E", "area_percent_of_strongest": "<1", "kinetic_energy_and_motion": "O 84%"}, {"frequency_cm-1": 423, "symmetry": "E", "area_percent_of_strongest": "<1", "kinetic_energy_and_motion": "O 75%, Si 23%"}, {"frequency_cm-1": 430, "symmetry": "E", "area_percent_of_strongest": "<1", "kinetic_energy_and_motion": "O 82%, Si 18%"}, {"frequency_cm-1": 435, "symmetry": "E", "area_percent_of_strongest": "<1", "kinetic_energy_and_motion": "O 83%, Si 15%"}, {"frequency_cm-1": 436, "symmetry": "A1", "area_percent_of_strongest": 1, "kinetic_energy_and_motion": "O 67%, Si 33%"}, {"frequency_cm-1": 442, "symmetry": "E", "area_percent_of_strongest": "<1", "kinetic_energy_and_motion": "O 76%, Si 23%"}, {"frequency_cm-1": 449, "symmetry": "E", "area_percent_of_strongest": "<1", "kinetic_energy_and_motion": "O 79%, Si 20%"}, {"frequency_cm-1": 451, "symmetry": "E", "area_percent_of_strongest": "<1", "kinetic_energy_and_motion": "O 81%, Si 19%"}, {"frequency_cm-1": 458, "symmetry": "A1", "area_percent_of_strongest": 100, "kinetic_energy_and_motion": "O 95%"}, {"frequency_cm-1": 463, "symmetry": "E", "area_percent_of_strongest": "<1", "kinetic_energy_and_motion": "O 78%, Si 19%"}, {"frequency_cm-1": 474, "symmetry": "A1", "area_percent_of_strongest": "<1", "kinetic_energy_and_motion": "O 74%, Si 26%"}, {"frequency_cm-1": 494, "symmetry": "E", "area_percent_of_strongest": "<1", "kinetic_energy_and_motion": "O 68%, Si 28%"}, {"frequency_cm-1": 514, "symmetry": "E", "area_percent_of_strongest": "<1", "kinetic_energy_and_motion": "O 66%, Si 31%"}, {"frequency_cm-1": 517, "symmetry": "A1", "area_percent_of_strongest": 1, "kinetic_energy_and_motion": "O 64%, Si 33%"}, {"frequency_cm-1": 555, "symmetry": "E", "area_percent_of_strongest": "<1", "kinetic_energy_and_motion": "O 55%, Si 41%"}, {"frequency_cm-1": 570, "symmetry": "A1", "area_percent_of_strongest": 4, "kinetic_energy_and_motion": "O 55%, Si 35%"}, {"frequency_cm-1": 587, "symmetry": "E", "area_percent_of_strongest": "<1", "kinetic_energy_and_motion": "O 55%, Si 36%"}, {"frequency_cm-1": 617, "symmetry": "E", "area_percent_of_strongest": "<1", "kinetic_energy_and_motion": "Si 48%, O 47%"}, {"frequency_cm-1": 636, "symmetry": "A1", "area_percent_of_strongest": "<1", "kinetic_energy_and_motion": "Si 50%, O 49%"}, {"frequency_cm-1": 646, "symmetry": "E", "area_percent_of_strongest": 2, "kinetic_energy_and_motion": "Si 49%, O 42%"}, {"frequency_cm-1": 674, "symmetry": "E", "area_percent_of_strongest": "<1", "kinetic_energy_and_motion": "O 44%, Si 43%"}, {"frequency_cm-1": 692, "symmetry": "E", "area_percent_of_strongest": "<1", "kinetic_energy_and_motion": "Si 58%, O 38%"}, {"frequency_cm-1": 693, "symmetry": "A1", "area_percent_of_strongest": "<1", "kinetic_energy_and_motion": "Si 55%, O 41%"}, {"frequency_cm-1": 718, "symmetry": "E", "area_percent_of_strongest": "<1", "kinetic_energy_and_motion": "Si 62%, O 34%"}, {"frequency_cm-1": 732, "symmetry": "A1", "area_percent_of_strongest": "<1", "kinetic_energy_and_motion": "Si 59%, O 36%"}, {"frequency_cm-1": 743, "symmetry": "E", "area_percent_of_strongest": "<1", "kinetic_energy_and_motion": "Si 64%, O 32%"}, {"frequency_cm-1": 775, "symmetry": "E", "area_percent_of_strongest": 1, "kinetic_energy_and_motion": "Si 69%, O 30%; stretches Si–O"}, {"frequency_cm-1": 791, "symmetry": "E", "area_percent_of_strongest": "<1", "kinetic_energy_and_motion": "Si 84%, O 16%; stretches Si–O"}, {"frequency_cm-1": 795, "symmetry": "A1", "area_percent_of_strongest": "<1", "kinetic_energy_and_motion": "Si 77%, O 22%; stretches Si–O"}, {"frequency_cm-1": 798, "symmetry": "E", "area_percent_of_strongest": "<1", "kinetic_energy_and_motion": "Si 82%, O 18%; stretches Si–O"}, {"frequency_cm-1": 800, "symmetry": "E", "area_percent_of_strongest": "<1", "kinetic_energy_and_motion": "Si 81%, O 19%; stretches Si–O"}, {"frequency_cm-1": 805, "symmetry": "A1", "area_percent_of_strongest": "<1", "kinetic_energy_and_motion": "Si 81%, O 19%; stretches Si–O"}, {"frequency_cm-1": 813, "symmetry": "E", "area_percent_of_strongest": "<1", "kinetic_energy_and_motion": "Si 82%, O 18%; stretches Si–O"}, {"frequency_cm-1": 828, "symmetry": "E", "area_percent_of_strongest": "<1", "kinetic_energy_and_motion": "Si 78%, O 21%; stretches Si–O"}, {"frequency_cm-1": 1007, "symmetry": "E", "area_percent_of_strongest": "<1", "kinetic_energy_and_motion": "O 76%, Si 21%; stretches Si–O"}, {"frequency_cm-1": 1009, "symmetry": "E", "area_percent_of_strongest": "<1", "kinetic_energy_and_motion": "O 76%, Si 22%; stretches Si–O"}, {"frequency_cm-1": 1017, "symmetry": "A1", "area_percent_of_strongest": "<1", "kinetic_energy_and_motion": "O 79%, Si 19%; stretches Si–O"}, {"frequency_cm-1": 1020, "symmetry": "E", "area_percent_of_strongest": "<1", "kinetic_energy_and_motion": "O 79%, Si 18%; stretches Si–O"}, {"frequency_cm-1": 1059, "symmetry": "E", "area_percent_of_strongest": "<1", "kinetic_energy_and_motion": "O 75%, Si 24%; stretches Si–O"}, {"frequency_cm-1": 1060, "symmetry": "E", "area_percent_of_strongest": "<1", "kinetic_energy_and_motion": "O 76%, Si 24%; stretches Si–O"}, {"frequency_cm-1": 1067, "symmetry": "E", "area_percent_of_strongest": "<1", "kinetic_energy_and_motion": "O 76%, Si 24%; stretches Si–O"}, {"frequency_cm-1": 1069, "symmetry": "A1", "area_percent_of_strongest": "<1", "kinetic_energy_and_motion": "O 77%, Si 23%; stretches Si–O"}, {"frequency_cm-1": 1076, "symmetry": "E", "area_percent_of_strongest": "<1", "kinetic_energy_and_motion": "O 76%, Si 24%; stretches Si–O"}, {"frequency_cm-1": 1078, "symmetry": "A1", "area_percent_of_strongest": "<1", "kinetic_energy_and_motion": "O 84%, Si 16%; stretches Si–O"}, {"frequency_cm-1": 1079, "symmetry": "E", "area_percent_of_strongest": "<1", "kinetic_energy_and_motion": "O 77%, Si 23%; stretches Si–O"}, {"frequency_cm-1": 1089, "symmetry": "A1", "area_percent_of_strongest": "<1", "kinetic_energy_and_motion": "O 86%; stretches Si–O"}, {"frequency_cm-1": 1113, "symmetry": "E", "area_percent_of_strongest": "<1", "kinetic_energy_and_motion": "O 82%, Si 17%; stretches Si–O"}, {"frequency_cm-1": 1119, "symmetry": "E", "area_percent_of_strongest": "<1", "kinetic_energy_and_motion": "O 81%, Si 19%; stretches Si–O"}, {"frequency_cm-1": 1126, "symmetry": "A1", "area_percent_of_strongest": "<1", "kinetic_energy_and_motion": "O 81%, Si 18%; stretches Si–O"}, {"frequency_cm-1": 1140, "symmetry": "A1", "area_percent_of_strongest": "<1", "kinetic_energy_and_motion": "O 87%; stretches Si–O"}, {"frequency_cm-1": 1148, "symmetry": "E", "area_percent_of_strongest": "<1", "kinetic_energy_and_motion": "O 80%, Si 20%; stretches Si–O"}, {"frequency_cm-1": 1150, "symmetry": "E", "area_percent_of_strongest": "<1", "kinetic_energy_and_motion": "O 82%, Si 18%; stretches Si–O"}, {"frequency_cm-1": 1166, "symmetry": "E", "area_percent_of_strongest": "<1", "kinetic_energy_and_motion": "O 83%, Si 17%; stretches Si–O"}, {"frequency_cm-1": 1171, "symmetry": "A1", "area_percent_of_strongest": "<1", "kinetic_energy_and_motion": "O 81%, Si 19%; stretches Si–O"}, {"frequency_cm-1": 1183, "symmetry": "E", "area_percent_of_strongest": "<1", "kinetic_energy_and_motion": "O 78%, Si 22%; stretches Si–O"}, {"frequency_cm-1": 1188, "symmetry": "A1", "area_percent_of_strongest": "<1", "kinetic_energy_and_motion": "O 77%, Si 23%; stretches Si–O"}, {"frequency_cm-1": 1191, "symmetry": "E", "area_percent_of_strongest": "<1", "kinetic_energy_and_motion": "O 77%, Si 22%; stretches Si–O"}, {"frequency_cm-1": 1201, "symmetry": "E", "area_percent_of_strongest": "<1", "kinetic_energy_and_motion": "O 73%, Si 27%; stretches Si–O"}], "optical_modes_by_where_symmetry_allows_them": {"Raman": "34A1", "infrared": "37A2", "Raman and infrared": "71E"}, "mean_electronic_permittivity": 2.44}, "structure": {"cell": {"a": 9.863, "c": 10.869}, "sites": [["Ge", "3a", 0.2342, 0, "1/3"], ["Si", "3a", 0.7353, 0, "1/3"], ["Si", "3b", 0.236, 0, "5/6"], ["Si", "3b", 0.7286, 0, "5/6"], ["Si", "6c", 0.2319, 0.5015, 0.3364], ["Si", "6c", 0.2345, 0.501, 0.8372], ["O", "6c", 0.0569, 0.8515, 0.28], ["O", "6c", 0.0657, 0.3689, 0.7857], ["O", "6c", 0.0721, 0.3667, 0.2747], ["O", "6c", 0.0735, 0.8663, 0.7739], ["O", "6c", 0.1336, 0.7057, 0.6092], ["O", "6c", 0.1417, 0.7081, 0.1136], ["O", "6c", 0.2057, 0.6379, 0.3937], ["O", "6c", 0.2106, 0.6373, 0.8961]], "relaxed_in": "r²SCAN", "starting_structure": "an ordered model of a disordered alloy, made by putting other elements into a structure from the Materials Project or the Crystallography Open Database and relaxing it with the learned potential PET-OMat"}, "ground_state": {"method": "r²SCAN", "program": "dft", "energy_above_hull_meV_per_atom": 13, "magnetic_order": "none"}, "notes_on_the_results": {"notes": ["In the vibration at 458 cm⁻¹, with the largest move of an atom taken as 0.1 Å, the first-order changes of length include +0.02 to +0.03 Å for Si–O (1.61 to 1.62 Å long) and +0.02 to +0.04 Å for Ge–O (1.73 Å long).", "Polar modes are given at their transverse frequencies, with only the Raman area that is scattered within about 15 cm⁻¹ of those. Their longitudinal and oblique waves scatter at other frequencies, up to 1223 cm⁻¹, and are left out of the lines, the total and the shares.", "A separate calculation of its harmonic spectrum, by frozen waves, found no imaginary mode at its own wavevectors."]}, "run_times": {"this_property": ["r²SCAN DFPT Γ-point phonons, permittivity and Born charges with their ground state (72 atoms, 18 k-points, further k-points of its own for the field's response): 7.2 min on 16 vCPUs (AMD EPYC).", "r²SCAN DFPT Raman tensors and χ⁽²⁾ with their ground state (72 atoms, 2×2×2 k-mesh, further k-points of its own for the field's response): 3.8 min on 16 vCPUs (AMD EPYC).", "Together these used 2.9 vCPU-hours."]}}